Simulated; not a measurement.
{"formula": "MnTcCl6", "space_group": "C2", "property": "refractive index and optical absorption", "method": {"name": "r²SCAN+U+rVV10 by independent particles, moved to HSE06's gap, without excitons, local fields, phonons or spin–orbit coupling", "program": "dft", "known_error": "We have no test on magnets, and in our tests on 54 other crystals with direct gaps over 1.2 eV, it missed the refractive index measured below the gap by 3% on average."}, "notes": ["In a magnet one shift for all transitions is crude, and those within an ion's own shell, which colour many such crystals, are missing. Local fields would lower the index and the absorption most for light polarised perpendicular to its layers. In our tests on four layered semiconductors, that index less the one within the layers was 0.2 to 0.6 too high, so a large birefringence may be half the real one, and a small one many times too small or of the wrong sign.", "The onsets share the error of HSE06's gap. In our tests on 44 magnetic insulators of 3d metals, HSE06 missed the measured gap, mostly an edge of absorption, by 0.7 eV on average, and was usually too wide.", "The remaining notes are on the crystal's structure and ground state.", "r²SCAN+U+rVV10 can choose the wrong magnetic order, or give one to a crystal that really has none."], "caution": "The crystal's structure or ground state is in some doubt; see the notes after the results.", "values": {"refractive_index_at_long_wavelengths": 2.06, "electronic_permittivity": 4.24, "refractive_index_at_589_nm": 2.2, "refractive_index_at_589_nm_by_polarisation": {"nearly perpendicular to the ab plane": 2.11, "along b": 2.24, "at 3° from a": 2.26}, "birefringence_at_long_wavelengths": 0.079, "birefringence_at_589_nm": 0.148, "abbe_number": null, "onset_of_direct_absorption_at_1_per_μm_eV": 2.61, "onset_above_band_gap_eV": 0.01, "onset_of_direct_absorption_at_10_per_μm_eV": 2.68, "direct_absorption_at_589_nm_per_μm": 0, "efficiency_of_an_ideal_solar_cell_0.5_μm_thick_by_direct_absorption_percent": 10.2}, "structure": {"cell": {"a": 6.216, "b": 10.744, "c": 6.134, "beta": 109.64}, "sites": [["Mn", "2a", 0, 0, 0], ["Tc", "2a", 0, 0.6674, 0], ["Cl", "4c", 0.2266, 0.8244, 0.2406], ["Cl", "4c", 0.2387, 0.514, 0.2384], ["Cl", "4c", 0.2337, 0.6641, 0.7659]], "relaxed_in": "r²SCAN+U+rVV10 (U = 1.7 eV on Mn)", "starting_structure": "a guess, made by putting other elements into another crystal's structure, and relaxing or resizing it with learned potentials"}, "ground_state": {"method": "r²SCAN+U+rVV10", "program": "dft", "energy_above_hull_meV_per_atom": 0, "magnetic_order": "antiferromagnetic"}, "notes_on_the_results": {"notes": ["Every transition is moved up by 0.91 eV, which makes the least direct gap 2.61 eV, as in HSE06. That is also its band gap, to within 0.02 eV.", "The transition across r²SCAN+U+rVV10's least direct gap is weak: its Kane energy 2|p|²/m is 0.10 eV, as a mean over polarisations. The first transition at that point whose mean Kane energy is 1 eV or more lies 3.00 eV higher. But absorption is strong just above that gap, so the transition across the least direct gap doesn't describe the edge.", "Some polarisation reaches 1 per μm at 2.61 eV, and at 2.85 eV all of them do, a spread of 0.25 eV. The first polarisation lies along a and the last at 32° from c, 77° apart.", "Up to 10 eV, the mean ε₂, smoothed by 0.1 eV, has 6 peaks, of which the lowest in energy and the most prominent are 2.1 at 2.8 eV, 3.0 at 4.0 eV, 4.2 at 5.7 eV and 5.8 at 6.9 eV.", "The mean index rises by 0.2891 from 656 to 486 nm, for an Abbe number of 4.2, which doesn't count, since the crystal absorbs at or near those wavelengths.", "Sunlight (AM1.5G) offers 5.0 mA/cm² above the band gap of 2.60 eV, of which a film 500 nm thick on a mirror, with no reflection at its front, absorbs 4.8. With only the radiative loss of a perfect absorber with that gap, a film's efficiency would be 10.2%.", "The remaining notes are on the crystal's structure and ground state.", "The crystal has moments on Tc, which has no U, and in our tests on such compounds the gap in r²SCAN+U+rVV10 was typically a third of HSE06's."]}, "run_times": {"this_property": ["HSE06 single point with band energies (16 atoms, 24 k-points, bands at 4 k-points, spin-polarised): 53 s on 16 vCPUs (AMD EPYC).", "r²SCAN+U+rVV10 single point with independent-particle optics (16 atoms, 108 k-points, 163 bands, k·p interpolation between the k-points, spin-polarised): 1.8 min on 16 vCPUs (Intel Xeon).", "r²SCAN+U+rVV10 single point with independent-particle optics (16 atoms, 108 k-points, 1 k-point for the optics, 48 empty bands, spin-polarised): 45 s on 16 vCPUs (Intel Xeon).", "Together these used 54 vCPU-minutes."]}}